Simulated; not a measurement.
{"formula": "La2VN3", "space_group": "C2/c", "property": "relaxed structure and formation energy", "method": {"name": "r²SCAN", "program": "dft", "known_error": "On compounds other than oxides and halides in our tests, it missed measured formation enthalpies by 0.06 eV per atom and volumes by 1.6% on average. Its competing phases and elements may have used any of our builds. Put on one zero, their energies agreed within 0.13 meV per atom in nine of ten, but about one magnetic run in fifty ended in another state."}, "notes": ["A learned potential took the relaxation's first steps, and DFT finished it. No distortion of lower symmetry was looked for, except any that an order of spins or orbitals brings, so the crystal may be unstable against one.", "The hull is built from a list of measured and predicted phases of these elements, in the same method. Most of those were relaxed by a learned potential and then loosely by DFT, which in a few left the potential's cell as it was.", "In our tests the cohesive energies of 22 transition metals missed by 0.4 eV per atom on average, and a compound carries its elements' errors in proportion.", "The states at the Fermi level are averaged over about 0.1 eV.", "A label such as La1 counts that element's sites, in the structure's order.", "The formation energy is relative to double hcp La, bcc V and N₂ molecules."], "values": {"formation_energy_eV_per_atom": -1.508, "energy_above_hull_meV_per_atom": 0, "cohesive_energy_eV_per_atom": 5.99, "band_gap_eV": 0.0, "states_at_fermi_level_per_eV_per_atom": 0.3, "unenhanced_sommerfeld_coefficient_mJ_per_K2_per_mol_of_atoms": 0.71, "density_g_per_cm3": 6.74, "volume_Å3_per_atom": 15.22, "magnetic_order": "none", "dimensions_of_bonding": 3, "is_polar": false, "nearest_neighbours_Å": {"V–N": 1.84, "La–N": 2.55}, "neighbours": {"La1": "7 N at 2.56 to 2.91 Å, 4 V at 3.12 to 3.56 Å and 9 La at 3.33 to 3.99 Å", "La2": "7 N at 2.55 to 2.84 Å, 4 V at 3.17 to 3.33 Å and 9 La at 3.55 to 4.09 Å", "V": "4 N at 1.84 to 1.99 Å, 1 V at 2.86 Å and 8 La at 3.12 to 3.56 Å", "N1": "2 V at 1.99 Å (92° apart) and 4 La (2 at 2.56 and 2 at 2.66 Å)", "N2": "2 V at 1.88 Å (179° apart) and 4 La (2 at 2.70 and 2 at 2.79 Å)", "N3 and N4": "1 V at 1.84 to 1.90 Å and 5 La at 2.55 to 2.91 Å"}, "lowest_mixture_of_other_formulas": [{"formula": "La3V2N6", "space_group": "I4/mmm", "share_of_atoms": 0.458, "formation_energy_eV_per_atom": -1.533, "structure_is_from": "the Materials Project"}, {"formula": "LaN", "space_group": "I4mm", "share_of_atoms": 0.417, "formation_energy_eV_per_atom": -1.531, "structure_is_from": "our own calculations"}, {"formula": "V2N", "space_group": "P-31m", "share_of_atoms": 0.125, "formation_energy_eV_per_atom": -1.094, "structure_is_from": "the Materials Project"}], "energy_above_that_mixture_meV_per_atom": -31}, "structure": {"cell": {"a": 5.434, "b": 11.089, "c": 12.153, "beta": 93.89}, "sites": [["La", "8f", 0.2246, 0.1992, 0.3504], ["La", "8f", 0.2363, 0.1101, 0.9257], ["V", "8f", 0.2116, 0.4997, 0.3266], ["N", "4e", 0, 0.3742, 0.25], ["N", "4e", 0, 0.9979, 0.25], ["N", "8f", 0.1989, 0.3361, 0.8702], ["N", "8f", 0.2421, 0.09, 0.5463]], "relaxed_in": "r²SCAN", "before_relaxation": {"source": "a calculated one from the Alexandria database", "space_group": "Cmce", "cell": {"a": 5.625, "b": 11.027, "c": 12.368}, "sites": [["La", "8f", 0, 0.0599, 0.1396], ["La", "8f", 0, 0.1415, 0.5764], ["V", "8f", 0, 0.243, 0.3407], ["N", "8e", 0.25, 0.2723, 0.25], ["N", "8f", 0, 0.0769, 0.3714], ["N", "8f", 0, 0.1505, 0.9612]]}}, "notes_on_the_results": {"notes": ["The crystal's relaxation began in space group Cmce with 24 atoms in the primitive cell, and didn't keep that symmetry.", "Through its 7 N, La1 shares faces with 2 La, edges with 7 La and 3 V, and corners with 5 La and 3 V. Through its 7 N, La2 shares a face with 1 La, edges with 8 La and 4 V, and corners with 7 La and 1 V. Through its 4 N, V shares edges with 7 La, and corners with 4 La and 2 V (V–N–V 92 to 179°).", "The LaN in the mixture lies 12 meV per atom below a measured form, which is in space group Fm-3m (COD 1537959).", "Learned potentials relaxed some other structures of this formula and put them higher, and DFT didn't calculate them, so one may still be lower. The nearest is in space group Cmce, and is estimated to lie about 35 meV per atom higher.", "The relaxed crystal is itself among the listed phases, one built by analogy with a form of Sr₂VN₃.", "No lower state came from starting with parallel or opposed spins. The first, coarse run had moments, which died in the relaxation."]}, "run_times": {"relaxation_and_ground_state": ["The learned potential PET-OMat, first guess at the structure, which DFT may not use (24 atoms): 8 s on 4 vCPUs (Intel Xeon).", "r²SCAN single point (24 atoms, 32 k-points, spin-polarised): 61 s on 4 vCPUs (Intel Xeon).", "r²SCAN single point, 14 runs: from 9 s (24 atoms, 120 k-points, light settings) to 95 s (24 atoms, 240 k-points, spin-polarised) on 16 vCPUs, summing to 9.4 min.", "r²SCAN relaxation, 5 runs: from 28 s (24 atoms, 147 k-points, 6 steps) to 6.0 min (48 atoms, 63 k-points, spin-polarised, 17 steps) on 16 vCPUs, summing to 14 min.", "r²SCAN single point, 2 runs (24 atoms, 120 k-points, spin-polarised, light settings): 2.7 min each on 16 vCPUs (Intel Xeon).", "r²SCAN single point, 3 runs (48 atoms): from 97 s to 1.8 min (both of those: 64 k-points, spin-polarised, light settings) on 16 vCPUs (Intel Xeon), summing to 5.2 min.", "r²SCAN single point, 10 runs: from 72 s (24 atoms, 120 k-points, light settings) to 4.8 min (24 atoms, 120 k-points, spin-polarised, light settings) on 4 vCPUs (Intel Xeon), summing to 25 min.", "r²SCAN relaxation, 2 runs (24 atoms, 147 k-points, spin-polarised, 3 steps): 3.3 to 4.3 min each on 16 vCPUs (Intel Xeon).", "r²SCAN single point with band energies (24 atoms, 147 k-points, bands at 187 k-points): 9.2 min on 4 vCPUs (Intel Xeon).", "Together these used 14 vCPU-hours."]}}